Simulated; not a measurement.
{"formula": "La4Ni3O10", "space_group": "Cmce", "property": "relaxed structure and ground state", "method": {"name": "BEEF-vdW", "program": "VASP 6.6.1", "in_general": "The crystal is relaxed with density functional theory in VASP, a plane-wave PAW code, using BEEF-vdW, a nonlocal van der Waals functional that was trained on molecules, solids and surfaces, with spin. DFT starts from a learned potential's guess (PET-MAD or PET-OMat) where that lies near the starting structure, and from the starting structure too where the guess goes far. A few collinear magnetic orders are tried wherever a moment survives, and the relaxation keeps the starting symmetry unless such an order lowers it. All this is at 0 K, for perfectly ordered crystals, without zero-point energy, spin–orbit coupling or a Hubbard U. VASP gives the energies, forces and stresses, and our own optimiser moves the atoms and the cell, with the stress corrected for the finite cutoff.", "caveats": ["The ground state's runs didn't search the filling of the open d or f shell, so a state of lower energy, perhaps with a gap, may have been missed."]}, "caution": "Some of these results are doubtful; see the notes after them.", "values": {"volume_Å3_per_atom": 12.56, "density_g_per_cm3": 6.93, "formation_energy_eV_per_atom": -2.38, "band_gap_eV": 0.0, "magnetic_order": "antiferromagnetic", "net_spin_moment_μB_per_formula_unit": 0.0, "largest_atomic_spin_moment_μB": 0.82}, "structure": {"cell": {"a": 5.455, "b": 28.1, "c": 5.573}, "sites": [["La", "8f", 0, 0.068, 0.4978], ["La", "8f", 0, 0.1988, 0.4872], ["Ni", "4a", 0, 0, 0], ["Ni", "8f", 0, 0.1385, 0.9968], ["O", "8e", 0.25, 0.0105, 0.25], ["O", "8e", 0.25, 0.1319, 0.25], ["O", "8e", 0.25, 0.3526, 0.25], ["O", "8f", 0, 0.068, 0.9325], ["O", "8f", 0, 0.217, 0.0479]], "relaxed_in": "BEEF-vdW", "starting_structure": "a measured one from the Crystallography Open Database", "before_relaxation": {"space_group": "Cmce", "cell": {"a": 5.413, "b": 27.96, "c": 5.462}, "sites": [["La", "8f", 0, 0.0674, 0.4985], ["La", "8f", 0, 0.1997, 0.4908], ["Ni", "4a", 0, 0, 0], ["Ni", "8f", 0, 0.138, 0.9963], ["O", "8e", 0.25, 0.0057, 0.25], ["O", "8e", 0.25, 0.1338, 0.25], ["O", "8e", 0.25, 0.3549, 0.25], ["O", "8f", 0, 0.0689, 0.9553], ["O", "8f", 0, 0.2147, 0.0301]]}}, "measured": ["Measured at an unlisted temperature: a = 5.413 Å, b = 27.960 Å and c = 5.462 Å (Ling et al., Journal of Solid State Chemistry 152, 517, 2000; COD 1521522). The relaxed volume is 3.3% larger. In the measured cell, the relaxed fractional coordinates put every atom within 0.14 Å of its measured place."], "notes_on_the_results": {"notes": ["Relaxed La₄Ni₃O₁₀: space group Cmce, 34 atoms in the primitive cell, 12.56 Å³ per atom, 6.93 g/cm³", "Neighbours: La1 has 11 O at 2.42 to 2.97 Å [1 more O at 3.15 Å]. La2 has 9 O (8 at 2.39 to 2.78 and 1 at 3.17 Å). Ni1 has 6 O (2 at 1.95 and 4 at 1.97 Å) [NiO₆ octahedron]. Ni2 has 6 O at 1.95 to 2.22 Å [NiO₆ octahedron, uneven bonds]. O1 and O3 have 2 Ni at 1.95 to 1.97 Å (163 to 165° apart) and 4 La (2 at 2.47 to 2.52 and 2 at 2.95 to 2.97 Å). O2 has 2 Ni at 1.97 Å (169° apart) and 4 La (2 at 2.64 and 2 at 2.67 Å). O4 has 2 Ni at 1.95 and 2.01 Å (159° apart) and 3 La (1 at 2.42 and 2 at 2.75 Å). O5 has 1 Ni at 2.22 Å and 5 La (4 at 2.39 to 2.78 and 1 at 3.17 Å). The shortest La–Ni distance is 3.21 Å, La–La 3.68 Å and Ni–Ni 3.87 Å.", "This relaxation began from a learned potential's guess, far from the starting structure, from which the calculation couldn't be completed.", "Formation energy: −2.380 eV per atom, from double hcp La (space group P6_3/mmc), ferromagnetic fcc Ni (space group Fm-3m) and O₂ molecules.", "Magnetism: undecided, since the lowest states are too close to rank with confidence. One has a net moment of 0.3 μB per formula unit, and the results here are for another, which is antiferromagnetic, with no net moment. Spins are opposed in all of the Ni2–Ni2 pairs at 3.87 Å and in all at 3.92 Å. The spins form (110) layers 1.2 to 1.5 Å apart, two up and two down. The pairs that O bridges at over 140° are Ni–O–Ni at 3.87 Å (165°) and 3.92 Å (169°), all opposed. The moments within atomic spheres, whose radii are about 0.4 of each atom's shortest bond and so grow with it, are Ni2 ±0.82, O5 ±0.06 μB.", "This is the lowest state found from 19 collinear starts (two more did not converge). On the structure relaxed from parallel spins, rougher runs with fewer k-points give the states these energies in meV per magnetic atom, by the share of pairs that are opposed: this order (all of Ni2–Ni2 at 3.87 Å, all at 3.93 Å, all at 6.87 Å and none at 6.90 Å), −12.1; none of Ni2–Ni2 at 3.87 Å, half of Ni1–Ni2 at 3.90 Å, none of Ni2–Ni2 at 3.93 Å, all at 6.87 Å and all at 6.90 Å (0.2 to 1.1 μB on Ni), −9.4; half of Ni2–Ni2 at 3.87 Å, none of Ni1–Ni2 at 3.90 Å, half of Ni2–Ni2 at 3.93 Å, half at 6.87 Å and half at 6.90 Å (0.3 to 1.1 μB on only 5/6 of the Ni), −4.0; parallel (1.1 μB on only 2/3 of the Ni), 0. With each relaxed and with the full k-points, this state lies 10.3 meV per magnetic atom below parallel spins. The list leaves out further states, from −1.7 up. The atoms that count as magnetic here are 2/3 of the Ni.", "Band gap (BEEF-vdW): none, so it is a metal. The density of states at the Fermi level, averaged over about 0.1 eV, is 0.26 per eV per atom."]}, "run_times": {"this_calculation": ["The learned potential PET-OMat, first guess at the structure, which DFT may not use (34 atoms): 14 s on 4 vCPUs (AMD EPYC).", "VASP, BEEF-vdW single point, 26 runs: from 23 min (34 atoms, 20 k-points, spin-polarised, light settings) to 4.9 h (34 atoms, 30 k-points, spin-polarised, light settings) on 32 vCPUs, summing to 42 h.", "The learned potential PET-OMat, finite-difference Hessian to precondition DFT's relaxation, 8 runs (34 atoms): 10 to 22 s each on 4 vCPUs, summing to 2.0 min.", "VASP, BEEF-vdW relaxation, 6 runs (34 atoms, spin-polarised): from 55 min (20 k-points, 6 steps) to 8.5 h (60 k-points, 4 steps) on 32 vCPUs, summing to 27 h.", "VASP, BEEF-vdW relaxation, unfinished, 3 runs (34 atoms, spin-polarised): from 5.0 h to 10 h (both of those: 60 k-points) on 32 vCPUs (AMD EPYC), summing to 20 h.", "VASP, BEEF-vdW single point, with its SCF unconverged (68 atoms, 24 k-points, spin-polarised, light settings): 9.7 h on 32 vCPUs (AMD EPYC).", "VASP, check of an input that wasn't run, unfinished: 2 s on 32 vCPUs (AMD EPYC).", "VASP, BEEF-vdW single point, unfinished, 2 runs (68 atoms, 30 k-points, spin-polarised, light settings): 10 h each on 32 vCPUs (AMD EPYC).", "VASP, BEEF-vdW single point with band energies (34 atoms, 100 k-points, bands at 60 k-points, spin-polarised): 1.8 h on 32 vCPUs (AMD EPYC).", "Together these used 3846 vCPU-hours."]}}